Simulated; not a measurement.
{"formula": "Mg2SnSiP4", "space_group": "I-4", "property": "point defect", "of": {"defect": "Al on Sn's site"}, "method": {"name": "HSE06 supercell at one k-point, with the atoms held where r²SCAN left them after a search in PBEsol, and corrected for its size", "program": "VASP 6.6.1, with our DFT code for the band gap and the permittivities, and pydefect 0.10.1 for the correction", "known_error": "Only two deep acceptors' levels were checked, which were 0.06 and 0.13 eV deeper than measured; it binds localised holes less deeply than our study in r²SCAN, by up to 2 eV in the widest gaps."}, "notes": ["Charges from +3 to −1 were calculated, in a supercell of 48 atoms whose images lie 10.7 Å apart. There, at one mean-value k-point, away from Γ, VASP relaxed 13 defect structures with PBEsol, and then, with r²SCAN, the best at each charge that the defect held. A relaxation stops, often at its first step in the second functional, once it is predicted to gain under 4 meV more in the first or 8 meV in the second, and that gain is counted. One that runs out of steps may have up to 50 meV left. The size correction (after Kumagai and Oba) uses a static permittivity of 10.3 to 10.9 by axis.", "VASP then ran HSE06 on four of the defect's structures and on the perfect cell, with the atoms held. Those are the states that were stable in r²SCAN or might become so, and the hybrid hasn't tested any other charge. The valence-band top is the perfect cell's highest level, moved by r²SCAN's step from its k-point to the true top, and the gap of 2.3 eV is HSE06's by our DFT code. These values leave out spin–orbit coupling, which hardly changes the ground state's gap.", "Only the nearest neighbours are listed, so longer bonds may be left out.", "The remaining notes are on the crystal's structure and ground state.", "The gap in r²SCAN is typically 20 to 30% too narrow, by our tests."], "caution": "Some of these results are doubtful; see the notes after them.", "values": {"host_band_gap_eV": 2.34, "stable_charges": [0, -1], "further_charges_may_be_stable": true, "transition_levels": [{"charges": "0/-1", "above_valence_band_eV": 0.19, "below_conduction_band_eV": 2.16}]}, "structure": {"cell": {"a": 5.8, "c": 10.888}, "sites": [["Mg", "2a", 0, 0, 0], ["Mg", "2c", 0, 0.5, 0.25], ["Sn", "2b", 0, 0, 0.5], ["Si", "2d", 0, 0.5, 0.75], ["P", "8g", 0.2287, 0.273, 0.8661]], "relaxed_in": "r²SCAN", "starting_structure": "a calculated one from the Open Quantum Materials Database"}, "ground_state": {"method": "r²SCAN", "program": "our DFT code", "energy_above_hull_meV_per_atom": 4, "magnetic_order": "none"}, "notes_on_the_results": {"notes": ["As the Fermi level rises through the gap, the defect's charge goes from 0 to −1. (0/−1) lies 0.19 eV above the valence-band top and 2.16 eV below the conduction-band bottom. No positive state was found to be stable in the gap (but no starting structure put a second hole into the first one's distortion).", "Counting from the valence-band top, the study from r²SCAN's energies, in the same gap, has (0/−1) at 0.28 eV. That study's energy at a charge of 0 isn't plain r²SCAN's, whose self-interaction tends to spread a carrier. The trapped hole's energy is taken from its orbital, as calculated in the same structure without that carrier.", "At a charge of −1, it has 4 P at 2.37 Å, where Sn had 4 P at 2.52 Å. At a charge of 0, with one unpaired electron and 45% of the atoms' spin on one P, it has 4 P at 2.35 to 2.45 Å, where Sn had 4 P at 2.52 Å.", "These further numbers aren't settled. Another state at a charge of 0 isn't counted, since a carrier has a wide orbital, which in so small a cell gains too much by exchange with itself. If it is counted, then by HSE06's own states, at +1, 0 and −1, (0/−1) lies 0.22 eV above the valence-band top. The energy of so spread a hole depends on the cell. At its one k-point, the perfect crystal's highest filled level lies 0.18 eV below the valence-band top, and the hole gains up to 0.12 eV by exchange with itself."]}, "run_times": {"this_property": ["Our DFT code, r²SCAN single point (8 atoms, 4×4×4 k-mesh): 6 s on 4 vCPUs (AMD EPYC).", "Our DFT code, HSE06 single point with band energies (8 atoms, 4×4×4 k-mesh, bands at 2 k-points): 41 s on 16 vCPUs (AMD EPYC).", "Our DFT code, r²SCAN single point with band energies (8 atoms, 5×5×5 k-mesh, bands at 4 k-points): 9 s on 4 vCPUs (AMD EPYC).", "Our DFT code, r²SCAN DFPT Γ-point phonons, permittivity and Born charges with their ground state (8 atoms, 75 k-points, further k-points of its own for the field's response): 23 s on 16 vCPUs (AMD EPYC).", "pydefect, finite-size charge corrections, 19 runs: 2 to 3 s each on 4 vCPUs (AMD EPYC), summing to 44 s.", "Its runs, timed or not, include those on the perfect crystal, and the semilocal search for the defect's structures."]}}